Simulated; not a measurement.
{"formula": "C13H21NO3", "space_group": "P2_1", "property": "effective masses", "method": {"name": "r²SCAN+rVV10 without spin–orbit coupling or phonons, as the bare bands' conductivity masses, averaged over each edge's carriers at 300 K", "program": "The DFT code and BoltzTraP2 26.3.1"}, "notes": ["A carrier's mass is the harmonic mean over directions.", "The distance to the next band is the least at one k-point, among the states within 0.1 eV of the edge.", "A density-of-states mass gives the effective density of states at 300 K, and can lie under the conductivity mass where a band isn't parabolic.", "Values are capped at 50 mₑ. A heavier mass is only rough, and the interpolation's noise can make it far too light.", "Coordinates of k are in the reciprocal axes of the conventional cell.", "The remaining notes are on the crystal's structure and ground state.", "In a crystal of molecules, the gap in r²SCAN+rVV10 was typically 35 to 45% narrower than by G₀W₀ in our tests."], "structure": {"cell": {"a": 6.32, "b": 9.071, "c": 10.902, "beta": 95.68}, "sites": [["C", "2a", 0.0545, 0.0043, 0.298], ["C", "2a", 0.0785, 0.1471, 0.3704], ["C", "2a", 0.0884, 0.8405, 0.9362], ["C", "2a", 0.1414, 0.4118, 0.6813], ["C", "2a", 0.1463, 0.7462, 0.2784], ["C", "2a", 0.2351, 0.6315, 0.3744], ["C", "2a", 0.2302, 0.1781, 0.7891], ["C", "2a", 0.2369, 0.8948, 0.326], ["C", "2a", 0.2614, 0.9455, 0.9024], ["C", "2a", 0.3038, 0.8701, 0.4645], ["C", "2a", 0.3794, 0.7105, 0.472], ["C", "2a", 0.3969, 0.8743, 0.8107], ["C", "2a", 0.3963, 0, 0.0166], ["H", "2a", -0.0163, 0.812, 0.854], ["H", "2a", -0.0077, 0.8918, 1.0025], ["H", "2a", 0.0558, 0.7205, 0.6531], ["H", "2a", 0.0443, 0.03, 0.1993], ["H", "2a", 0.0901, 0.1271, 0.4697], ["H", "2a", 0.1709, 0.4102, 0.5838], ["H", "2a", 0.1596, 0.7402, 0.9772], ["H", "2a", 0.1903, 0.7146, 0.188], ["H", "2a", 0.1663, 0.884, 0.5172], ["H", "2a", 0.2206, 0.2071, 0.3498], ["H", "2a", 0.2856, 0.4497, 0.7354], ["H", "2a", 0.301, 0.8542, 0.7236], ["H", "2a", 0.2981, 0.0622, 0.0755], ["H", "2a", 0.3757, 0.9236, 0.2792], ["H", "2a", 0.3805, 0.6575, 0.5619], ["H", "2a", 0.4263, 0.9467, 0.5017], ["H", "2a", 0.4564, 0.7687, 0.8478], ["H", "2a", 0.464, 0.9053, 0.0687], ["H", "2a", 0.4596, 0.2028, 0.557], ["H", "2a", 0.4682, 0.443, 0.2068], ["H", "2a", 0.4757, 0.5707, 0.0088], ["O", "2a", 0.1353, 0.0674, 0.8438], ["O", "2a", 0.1917, 0.5017, 0.3729], ["O", "2a", 0.4222, 0.2012, 0.7968], ["N", "2a", 0.085, 0.2648, 0.7236]], "relaxed_in": "r²SCAN+rVV10", "starting_structure": "a measured one from the Crystallography Open Database"}, "values": {"electron_mass_mₑ": 18, "electron_masses_by_direction_mₑ": {"along a": 6.7, "along b": "over 50", "normal to the ab plane": "over 50"}, "electron_density_of_states_mass_mₑ": 14, "effective_density_of_conduction_states_at_300_K_per_cm3": 1.3e+21, "conduction_bottom_at": "zone-boundary point k = (0.5, 0, 0)", "distance_to_the_next_conduction_band_eV": 0.0, "hole_mass_mₑ": 9.1, "hole_masses_by_direction_mₑ": {"along b": 4.1, "at 10° from [101]": 15, "at 20° from [10−1]": "over 50"}, "hole_density_of_states_mass_mₑ": 7.1, "effective_density_of_valence_states_at_300_K_per_cm3": 4.7e+20, "valence_top_at": "zone-boundary point k = (0.5, 0, −0.5)", "distance_to_the_next_valence_band_eV": 0.05}, "ground_state": {"method": "r²SCAN+rVV10", "program": "dft", "energy_above_hull_meV_per_atom": 122, "magnetic_order": "none"}, "notes_on_the_results": {"notes": ["The conduction band comes within 0.02 eV of its bottom at the zone-boundary point k = (0.5, 0, −0.5) too.", "Electrons, whose edge lies at the zone-boundary point k = (0.5, 0, 0): 6.71 mₑ along a, 67 along b and 190 normal to the ab plane, with a harmonic mean of 17.7. Their band comes within 0.02 eV of that edge at the zone-boundary point k = (0.5, 0, −0.5), where the gap counts as direct. Their density-of-states mass, with all bands and valleys, is 13.7 mₑ. At the edge's own wavevector, the next band lies 0.04 eV higher. Among the states within 0.1 eV of the edge, that vertical distance falls to zero.", "Holes, whose edge lies at the zone-boundary point k = (0.5, 0, −0.5): 4.08 mₑ along b, 14.7 at 10° from [101] and 56 at 20° from [10−1], with a harmonic mean of 9.06. Their density-of-states mass, with all bands and valleys, is 7.05 mₑ. At the edge's own wavevector, the next band lies 0.25 eV lower. Among the states within 0.1 eV of the edge, that vertical distance falls to about 0.05 eV.", "The remaining notes are on the crystal's structure and ground state.", "Its volume ends 6% smaller than in the measured structure from which it began. The calculation leaves out thermal and zero-point expansion."], "on_the_method": {"known_error": "We have no test on crystals of molecules or on bands as narrow as its electrons' and holes', whose masses depend strongly on the functional, and whose real carriers often hop as small polarons."}}, "run_times": {"this_property": ["r²SCAN+rVV10 single point with band energies, 6 runs (76 atoms, 16 k-points): from 8 s (bands at 1 k-point) to 3.3 min (bands at 320 k-points) on 16 vCPUs, summing to 8.7 min.", "BoltzTraP2, band interpolation and Boltzmann transport (76 atoms, 4 bands, 280 irreducible k-points): 3 s on 4 vCPUs (AMD EPYC).", "Together these used 2.3 vCPU-hours."]}}